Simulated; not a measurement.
{"film": "amorphous In–Ga–Zn oxide (In:Ga:Zn = 4:2:3)", "defect": "an oxygen vacancy", "method": "Plane-wave PAW DFT in VASP 6.6.1, with the potentials In_d, Ga_d_GW, Zn, O and H, at 450 eV, in a periodic amorphous cell of about 72 metal atoms, made self-consistent at the one k-point (¼, ¼, ¼). Each run begins with a rough one in PBEsol, which in a charged cell gives a BRMIX warning, as it starts from neutral atoms. Every run is a single point at a structure that r²SCAN relaxed in our DFT code, in a cell that a learned potential had quenched. A defect's structure is a minimum from a search about one site. It needn't be the lowest there, nor its charge the stable one. The cell has one defect for about 100 O, and a uniform background cancels any charge. Its O are matched to the perfect film's by the least movement, which also names any vacant site, and a distance from the defect is from the nearest of that site and its H. r²SCAN and LAK are meta-GGAs, and HSE06 is a screened hybrid. A quadrupole coupling, as NMR sees it, is C_Q = eQV_zz/h, where V_zz is the largest principal value in size of the electric field gradient at the nucleus, with the atoms at rest and no spin. η is that tensor's asymmetry, from 0 to 1, and near 1 the sign of C_Q means little. Q is 2.85783 for ²H, −25.58 for ¹⁷O, 772 for ¹¹⁵In, 107 for ⁷¹Ga and 122 for ⁶⁷Zn, in mb (Pyykkö, Mol. Phys. 116, 1328, 2018), the last good to 8%. The cores are frozen, so their polarisation is left out. The atoms described are any H, any hydroxyl's O, the nearest metal to any H on metal and, where electrons are trapped, the nearby metal or pair of metals whose spheres gain most s electrons in r²SCAN. Beside an H, those must also match the metals that hold the electrons in our DFT code. If that leaves no O or no metal, the most changed one is added, which is that within 4 Å whose 1s level the defect moves most, up or down. In, Ga and Zn count as bonded to O within 2.65, 2.35 and 2.5 Å, and to H within 2.45, 2.2 and 2.25, and H to O within 1.3.", "film's_making": "The film is modelled by 6 cubic, periodic and stoichiometric cells of 168 atoms, with no surface and no hydrogen of their own. A learned potential cooled each from a melt, at 10 K/ps from 1,900 to 700 K, at no pressure. 2 more of this film's cells were dropped for beginning to crystallise. r²SCAN relaxed the cells to zero pressure, though a cube keeps a shear stress of about 1 GPa, and aged them: it put a vacancy (neutral, and +2) or a proton at each O, or a hydride beside each metal atom, relaxed, undid that and relaxed again, and kept any form that was over 0.04 eV lower with no O–O or metal–metal bond. A wider search can still find lower ones. A sputtered or ALD film isn't made so, and its structure may differ.", "known_errors": "Against PySCF's r²SCAN with all electrons in 11 small molecules, the gradients at In, Ga and Zn were on average 10 to 12% too small with the usual potentials, and 2 to 4% with semicore ones, which free the next s and p shells. With either they were about 4% too small at O, and 3% too large at H. In four cells of amorphous InGaZnO₄, semicore potentials raised In's by 10%, Ga's by 9% and Zn's by 4%. No value here is corrected for that. In five defects' cells with the usual potentials, a cutoff of 600 eV or four k-points moved an element's in r²SCAN by under 1% on average. No larger cell was tried, and no second code has repeated a film.", "lab_check": "Against seven measured couplings of Zn, Ga and O in crystalline oxides and hydroxides, r²SCAN's median miss was 20%, which misses our bar of 15%, LAK's 20% and HSE06's 18%. r²SCAN's were 20 to 26% too small at three Ga, 43% at the one Zn, and up to 17% too large at three O. With semicore potentials, which we tried afterwards, its median miss was 18%. We found none at In or H, or in a film.", "series": "Quadrupole couplings: oxygen vacancies in amorphous In–Ga–Zn oxide (In:Ga:Zn = 4:2:3)", "cell": {"name": "cell 5, site 151", "atoms_with_no_defect": "In32 Ga16 Zn24 O96", "side_Å": 12.91, "film's_density_g/cm³": 6.04}, "charge": "+2", "metals_about_the_vacant_site_in_the_perfect_film": "GaZn2", "atoms_within_4_Å_of_the_defect_or_described_below,_by_their_numbers_in_this_cell,_xyz_in_Å": "the vacant site: 0.00 0.00 0.00; Zn 60: -1.22 1.30 0.94; O 118: -0.05 0.22 2.09; O 79: -1.79 0.69 -0.86; Ga 43: -0.95 -0.73 -1.75; Zn 48: 1.32 -1.29 1.45; O 144: 0.74 -1.38 -1.90; O 109: 0.28 -2.64 0.72; O 104: -2.15 -2.09 -1.28; O 113: -2.79 0.37 1.69; O 119: 1.97 1.11 -2.43; O 160: 2.81 -1.86 0.19; In 20: -1.57 -0.97 2.98; Ga 34: 1.35 0.86 3.19; In 24: 1.44 -3.13 -0.95; O 95: -1.00 3.19 1.31; Ga 41: 1.86 -0.56 -3.15; O 159: -1.33 -0.11 -3.45; O 126: 0.37 3.39 -1.54; In 22: -3.76 -0.22 -0.04; In 30: -1.47 -3.47 0.18; O 106: 2.25 -0.72 2.99; O 78: 1.93 2.41 2.41", "nuclei": [{"nucleus": "¹⁷O of atom 118", "is": "the most changed O within 4 Å", "neighbours_(and_how_many_O_each_metal_has)": "Ga at 1.90 Å (4 O), Zn at 1.96 Å (4 O), In at 2.13 Å (5 O), Zn at 2.14 Å (4 O)", "from_the_defect_Å": 2.1, "in_the_perfect_film": "Ga at 1.80 Å (4 O), Zn at 2.02 Å (5 O), In at 2.05 Å (5 O)", "moved_from_there_Å": 1.06, "in_the_perfect_film_in_r²SCAN": {"C_Q_MHz": 3.42, "η": 0.82}, "C_Q_MHz": {"r²SCAN": 1.99, "LAK": 1.95, "HSE06": 2.09}, "η": {"r²SCAN": 0.38, "LAK": 0.26, "HSE06": 0.45}}, {"nucleus": "⁶⁷Zn of atom 60", "is": "the most changed metal within 4 Å", "neighbours": "O at 1.94, 1.96, 1.97 and 1.99 Å; nearest metal In at 3.07 Å", "from_the_defect_Å": 2.01, "in_the_perfect_film": "O at 1.94, 2.01, 2.02, 2.03 and 2.17 Å; nearest metal In at 2.99 Å", "moved_from_there_Å": 0.07, "in_the_perfect_film_in_r²SCAN": {"C_Q_MHz": -9.6, "η": 0.68}, "C_Q_MHz": {"r²SCAN": 17.4, "LAK": 17.8, "HSE06": 17.7}, "η": {"r²SCAN": 0.4, "LAK": 0.4, "HSE06": 0.42}}], "other_atoms_within_4_Å": {"columns": "the atom (and its neighbours), its distance from the defect in Å, C_Q in MHz in the perfect film in r²SCAN, the same here in r²SCAN, LAK and HSE06, and η here in r²SCAN", "rows": ["O 79 (In2GaZn, was In3Zn) 2.10 3.71 3.21 3.10 3.25 0.60", "Ga 43 (4 O) 2.12 -19.5 -17.9 -17.9 -18.8 0.83", "Zn 48 (4 O) 2.35 20.8 40.1 40.7 40.6 0.86", "O 144 (InGa2) 2.46 4.92 5.58 5.13 5.83 0.71", "O 109 (In2Zn) 2.75 3.74 4.16 3.73 4.43 0.78", "O 104 (InGa2) 3.26 3.94 4.28 4.05 4.42 0.15", "O 113 (In2Zn2) 3.28 2.49 -1.90 -1.76 -2.07 0.64", "O 119 (GaZn2) 3.32 6.16 6.04 5.61 6.19 0.33", "O 160 (In2Zn2) 3.37 -2.59 -2.28 -2.22 -2.31 0.36", "In 20 (5 O) 3.51 186 153 150 164 0.44", "Ga 34 (4 O) 3.57 10.0 19.3 19.2 20.0 0.77", "In 24 (5 O) 3.58 -204 236 235 250 0.86", "O 95 (In2Zn2) 3.59 3.56 3.05 2.91 3.16 0.86", "Ga 41 (4 O) 3.70 13.0 -15.9 -15.9 -16.7 0.81", "O 159 (InGa2) 3.70 4.56 4.55 4.15 4.81 0.40", "O 126 (InGaZn) 3.74 4.98 4.86 4.50 5.07 0.92", "In 22 (5 O) 3.76 302 265 261 279 0.75", "In 30 (5 O) 3.78 -239 -247 -245 -262 0.93", "O 106 (GaZn2) 3.81 4.23 2.86 2.65 2.95 0.95", "O 78 (InGaZn2) 3.92 -2.40 -2.63 -2.40 -2.76 0.28"]}, "run_times": ["r²SCAN ground state, with core levels and field gradients, in VASP, 2 runs (167 to 168 atoms): 643 to 657 s each on 16 vCPUs (AMD EPYC).", "LAK ground state, with core levels and field gradients, in VASP (167 atoms): 694 s on 16 vCPUs (Intel Xeon).", "HSE06 ground state, with core levels and field gradients, in VASP (167 atoms): 2,715 s on 16 vCPUs (Intel Xeon)."]}